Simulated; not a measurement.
{"material": "amorphous Zr₅₃Al₃₆Ta₁₁ oxide", "nominal_atomic_percent": {"Al": 12.52, "O": 65.22, "Ta": 3.83, "Zr": 18.43}, "how_its_cells_were_made": "The learned potential PET-MAD-S 1.6 cooled 6 melts of about 98 atoms (starting temperature 3800 to 3900 K) at 83 to 86 K/ps, with its pressure corrected to DFT's, to 45% of their starting temperature, and then to 300 K in a few ps. VASP, in r²SCAN+rVV10 without spin, then relaxed each glass's atoms and volume at 0 K. Springs kept the hot anions from pairing. So fast a quench leaves more disorder than a real glass has, and the composition may really crystallise or unmix.", "cells": 6, "density": {"method": "The volume that VASP's r²SCAN+rVV10 gave after the learned potential's quench.", "known_error": "It was 4% from the measured density (root mean square) in 45 oxide glasses and dense films.", "g_per_cm3": 5.19}, "thermal_conductivity": {"method": "Calculated by the harmonic theory of Allen and Feldman, in r²SCAN+rVV10 without spin, by our plane-wave PAW DFT code. That relaxed each cell's atoms again at its volume, to 0.003 eV/Å, and found its force constants by perturbation theory, at 500 eV and Γ. They were interpolated to 4×4×4 wavevectors, with the long-ranged forces of the Born charges. A mode's diffusivity sums its couplings to the others by the heat flux, and we gave that sum's delta function a Gaussian's standard deviation of 1.3 meV, which is four spacings of the lower half of the modes. The modes have Bose–Einstein statistics, and the structure is frozen at every temperature. Anharmonicity, the long free paths of sound waves, any electrons' heat and a film's interfaces are left out.", "known_error": "It usually reads low, and it failed its check on films. For about 55 bulk oxide glasses at room temperature, it gave a median 0.8 of the measured value, and 0.65 to 1.1 for eight in ten. About a quarter of those were measured as diffusivities, which we multiplied by our own heat capacities. For 19 oxide and nitride films the median was 0.8 too, but that range was 0.5 to 1.6, and it predicted the changes between one laboratory's films no better than assuming none. In–Zn and In–Ga–Zn oxides read 0.45 to 0.75, and no oxide of Hf or Zr could be checked. Other temperatures are nearly unchecked, and the cold values can be much lower still, as Si₃N₄'s was at 100 K.", "numerical_tests": "In tests on three to fourteen oxide cells each, other k-points, a higher cutoff or HSE06 moved the value at 300 K by under 2%. Twice the atoms moved Al₂O₃'s by 2%, and SiO₂'s by −1 ± 8%. VASP's force constants, with our own sum, agreed within 3% in two cells.", "at_300_k_w_per_m_k": 0.999, "its_standard_error_over_the_cells": 0.02, "by_cell_at_300_k_w_per_m_k": {"1": 0.933, "2": 0.975, "3": 1.07, "4": 1.02, "5": 0.978, "6": 1.02}, "thermal_diffusivity_at_300_k_mm2_per_s": 0.405, "by_temperature_w_per_m_k": {"100 K": 0.449, "150 K": 0.654, "200 K": 0.807, "250 K": 0.919, "300 K": 0.999, "400 K": 1.1, "500 K": 1.16, "600 K": 1.19}}, "minimum_thermal_conductivity": {"method": "Cahill and Pohl's formula, for comparison, with the speeds of sound from Voigt's averages of VASP's r²SCAN+rVV10 elastic constants. For those a learned potential proposed how the ions follow a strain.", "known_error": "For about 75 oxides and nitrides, the value at 300 K was a median 1.0 times the measured one, and 0.7 to 1.6 for eight in ten. Such cells' Young's moduli average about a fifth under the measured ones, so the speeds are probably a tenth low.", "longitudinal_and_transverse_speeds_km_per_s": [5.96, 3.19], "at_300_k_w_per_m_k": 1.1, "at_high_temperature_w_per_m_k": 1.3}, "thermodynamics": {"method": "Our harmonic sums over the same r²SCAN+rVV10 modes of our DFT code, at constant volume.", "known_error": "They weren't checked against measurements. They leave out anharmonicity, expansion, the glass transition and the configurational entropy.", "heat_capacity_j_per_g_k": {"100 K": 0.17, "150 K": 0.274, "200 K": 0.36, "250 K": 0.426, "300 K": 0.476, "400 K": 0.54, "500 K": 0.578, "600 K": 0.601}, "vibrational_entropy_at_300_k_j_per_k_and_mole_of_atoms": 17.0, "zero_point_energy_mev_per_atom": 75.9}, "vibrations": {"method": "Our sums over the same harmonic r²SCAN+rVV10 modes and Allen–Feldman diffusivities of our DFT code, with the cells pooled. A participation ratio is 1 where all atoms share a mode's energy equally.", "known_error": "They weren't checked against measurements. In four cells of various glasses, VASP's wavenumbers agreed within about 5 cm⁻¹ (root mean square). So small a cell describes the lowest band poorly, and overstates a localised mode's participation ratio.", "columns": ["per cent of the modes", "their mean diffusivity in mm²/s", "per cent of the conductivity at 300 K", "their mean participation ratio at Γ", "per cent of the infrared intensity at Γ, by the Born charges of every cell"], "by_wavenumber_per_cm": {"0 to 50": [0.9, 1.333, 4.1, 0.15, 0.1], "50 to 100": [4.7, 0.636, 10.1, 0.22, 0.7], "100 to 150": [7.1, 0.528, 12.4, 0.3, 1.3], "150 to 200": [8.1, 0.481, 12.6, 0.37, 2.9], "200 to 250": [8.3, 0.44, 11.4, 0.42, 5.2], "250 to 300": [8.3, 0.39, 9.6, 0.44, 8.3], "300 to 350": [7.8, 0.364, 8.0, 0.45, 9.9], "350 to 400": [7.2, 0.334, 6.4, 0.44, 9.1], "400 to 450": [7.1, 0.326, 5.7, 0.41, 9.4], "450 to 500": [6.9, 0.315, 4.9, 0.38, 9.4], "500 to 550": [6.5, 0.297, 4.0, 0.35, 11.1], "550 to 600": [5.6, 0.282, 3.0, 0.33, 9.6], "600 to 650": [4.5, 0.273, 2.1, 0.31, 6.3], "650 to 700": [4.3, 0.28, 1.8, 0.29, 5.3], "700 to 750": [3.8, 0.289, 1.5, 0.29, 3.1], "750 to 800": [3.3, 0.26, 1.0, 0.21, 2.9], "800 to 850": [2.8, 0.236, 0.7, 0.18, 2.4], "850 to 900": [1.9, 0.185, 0.3, 0.11, 1.4], "900 to 950": [0.6, 0.118, 0.1, 0.05, 0.9], "950 to 1000": [0.2, 0.053, 0.0, 0.03, 0.4]}}, "dielectric_response": {"method": "Perturbation theory in r²SCAN+rVV10 by our DFT code, on a shifted 2×2×2 mesh, with the ions' part from the harmonic modes at Γ. One soft mode can dominate that part in a cell, so these are medians over every cell.", "known_error": "These weren't themselves checked against measurements. In 356 oxide cells both constants were a median 2% above those of a method in VASP, whose static constant erred by about 25% against measured oxides. That one was 1.6 to 1.8 times too high for five of nine films with much La or Zr, and only 0.4 to 0.6 of the four highest measured constants, those of Nb₂O₅, SrTa₂O₆, LaLuO₃ and a bismuth borate.", "electronic_dielectric_constant": 4.08, "static_dielectric_constant": 18.5, "mean_born_charges_e": {"Al": 3.02, "O": -2.34, "Ta": 5.7, "Zr": 5.03}}, "run_times": ["r²SCAN+rVV10 relaxation, perturbation theory with a field and Allen–Feldman sums in our DFT code, 6 runs (98 to 100 atoms): 425 to 476 s each on 16 vCPUs (AMD EPYC)."]}